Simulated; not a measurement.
{"formula": "Cu2HfBr6", "space_group": "R-3", "property": "effective masses", "method": {"name": "r²SCAN+rVV10 without spin–orbit coupling or phonons, as the bare bands' conductivity masses, averaged over each edge's carriers at 300 K", "program": "The DFT code and BoltzTraP2 26.3.1", "known_error": "In our tests against HSE06 with spin–orbit coupling, r²SCAN's mean masses were 8% off for the electrons of 12 semiconductors and 13% off for the holes of nine, which were mostly too light."}, "notes": ["A carrier's mass is the harmonic mean over directions.", "The distance to the next band is the least at one k-point, among the states within 0.1 eV of the edge.", "Spin–orbit coupling splits a degenerate valence top, and can make the holes' density-of-states mass lighter.", "Coordinates of k are in the reciprocal axes of the conventional cell.", "The remaining notes are on the crystal's structure and ground state.", "r²SCAN binds monovalent Cu in halides too weakly against divalent Cu and the metal, by 0.3 to 0.5 eV for each Cu atom in our tests against measurement. So it makes the real CuCl, CuBr and CuI unstable, and halides with less Cu too stable.", "r²SCAN+rVV10 puts Cu's and Ag's filled d levels too high, so such a compound's gap is typically 1 to 2 eV too narrow, and can close."], "caution": "The crystal's structure or ground state is in some doubt; see the notes after the results.", "values": {"electron_mass_mₑ": 0.95, "electron_masses_by_direction_mₑ": {"in the ab plane": 0.86, "along c": 1.2}, "electron_density_of_states_mass_mₑ": 2.1, "effective_density_of_conduction_states_at_300_K_per_cm3": 7.4e+19, "conduction_bottom_at": "zone-boundary point k = (0, 0.5, 1)", "distance_to_the_next_conduction_band_eV": 0.41, "hole_mass_mₑ": 1.6, "hole_masses_by_direction_mₑ": {"in the ab plane": 1.1, "along c": 43}, "hole_density_of_states_mass_mₑ": 5.0, "effective_density_of_valence_states_at_300_K_per_cm3": 2.8e+20, "valence_top_at": "zone-boundary point k = (0, 0, 1.5)", "distance_to_the_next_valence_band_eV": 0.0}, "structure": {"cell": {"a": 6.673, "c": 18.418}, "sites": [["Cu", "6c", 0, 0, 0.4238], ["Hf", "3a", 0, 0, 0], ["Br", "18f", 0.0166, 0.3273, 0.9174]], "relaxed_in": "r²SCAN+rVV10", "starting_structure": "a calculated one, made by putting other elements into a structure from the Materials Project or the Crystallography Open Database and relaxing it with the learned potential PET-OMat"}, "ground_state": {"method": "r²SCAN+rVV10", "program": "dft", "energy_above_hull_meV_per_atom": 33, "magnetic_order": "none"}, "notes_on_the_results": {"notes": ["Two bands meet at the valence top, to within 5 meV.", "The remaining notes are on the crystal's structure and ground state.", "The crystal's relaxation moved far from the starting structure.", "The crystal's strongest bonds, judged by their lengths, formed layers before its relaxation, and now form a three-dimensional network."]}, "run_times": {"this_property": ["r²SCAN+rVV10 single point with band energies, 2 runs (9 atoms, 50 k-points): 21 s (bands at 40 k-points) and 22 s (bands at 53 k-points) on 4 vCPUs (Intel Xeon).", "r²SCAN+rVV10 single point with band energies, 4 runs (9 atoms, 50 k-points): from 11 s (bands at 284 k-points) to 20 s (bands at 320 k-points) on 16 vCPUs (Intel Xeon), summing to 64 s.", "BoltzTraP2, band interpolation and Boltzmann transport (9 atoms, 7 bands, 599 irreducible k-points): 26 s on 4 vCPUs (Intel Xeon).", "Together these used 22 vCPU-minutes."]}}